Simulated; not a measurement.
{"formula": "PdSbAs", "space_group": "P2_13", "property": "orbital make-up of the electronic states", "method": {"name": "r²SCAN, with Löwdin's projections of the states", "program": "our DFT code", "known_error": "In our tests on 61 crystals, our DFT code and VASP agreed within 0.05 eV on a centre and 1 point on a share nine times in ten, but another choice of orbitals often changes a share by 10 to 60% of itself, and typically moves a centre by 0.1 eV, or by 0.3 for an early metal's d and 0.7 for a metal's p."}, "notes": ["Our DFT code projects the states on free atoms' orbitals, made orthogonal by Löwdin's method, and our own script averages over energy, so counts and shares are approximate.", "A shell's centre is the mean energy of the middle 80% of its filled states, over all its element's atoms, and its marks are the means around their 10% and 90% points. Its count includes its share of the bonds, so a formally empty shell has one too.", "Energies are from the Fermi level, and states are counted down to −12 eV, or −17 for Sb 5s, Sb 5p, As 4s and As 4p. A shell may have gaps between its marks, so its centre is a mean and needn't be a level. Weight in a distant band can pull a mark far out, and the centre too.", "Densities of states are of both spins, and are converged to about 5%, except beside narrow peaks and in dips. Those at the Fermi level are averaged over about 0.1 eV, so beside a steep edge they take in its tail.", "The rest of the states lies in shells that aren't named, such as most elements' outer s, or in no orbital, as between the atoms. Most metals' empty p shells aren't projected on, so their neighbours' counts and shares take in part of that weight.", "These states are calculated without spin–orbit coupling, which would split Sb 5p."], "values": {"filled_shells": {"Pd 4d": {"electrons_per_atom": 9.1, "centre_eV": -3.9, "lower_mark_eV": -5.5, "upper_mark_eV": -2.5}, "Sb 5s": {"electrons_per_atom": 1.7, "centre_eV": -9.24, "lower_mark_eV": -12.0, "upper_mark_eV": -3.8}, "Sb 5p": {"electrons_per_atom": 3.1, "centre_eV": -3.26, "lower_mark_eV": -7.2, "upper_mark_eV": -0.7}, "As 4s": {"electrons_per_atom": 1.7, "centre_eV": -10.87, "lower_mark_eV": -12.4, "upper_mark_eV": -5.2}, "As 4p": {"electrons_per_atom": 3.5, "centre_eV": -3.14, "lower_mark_eV": -6.5, "upper_mark_eV": -0.7}}, "states_at_the_fermi_level_per_eV_per_atom": 0.25, "mean_states_per_eV_per_atom_in_ranges_from_the_fermi_level": {"−1.5 to 0 eV": 0.47, "−0.3 to 0 eV": 0.35, "0 to 0.3 eV": 0.17, "0 to 1.5 eV": 0.34}, "shares_at_the_fermi_level_percent": {"As 4p": 40, "Sb 5p": 33, "Pd 4d": 14, "Sb 5s": 4, "As 4s": 4, "the rest": 5}, "states_at_the_fermi_level_per_eV_per_atom_of_its_element": {"Pd 4d": 0.1, "Sb 5s": 0.03, "Sb 5p": 0.25, "As 4s": 0.026, "As 4p": 0.3}}, "structure": {"cell": {"a": 6.28}, "sites": [["Pd", "4a", 0.0091, 0.0091, 0.0091], ["Sb", "4a", 0.3807, 0.3807, 0.3807], ["As", "4a", 0.6229, 0.6229, 0.6229]], "relaxed_in": "r²SCAN", "starting_structure": "a calculated one from the Materials Project"}, "ground_state": {"method": "r²SCAN", "program": "our DFT code", "energy_above_hull_meV_per_atom": 11, "magnetic_order": "none"}, "notes_on_the_results": {"notes": ["Within 1.5 eV of the Fermi level the density of states, per eV and atom and averaged over about 0.1 eV, is highest (0.70) at −0.75 eV. Within 1.5 eV of the Fermi level it is lowest (0.16) at +0.15 eV."]}, "run_times": {"this_property": ["Our DFT code, r²SCAN single point with density of states (12 atoms, 6×6×6 k-mesh, 11×11×11 k-mesh for the density of states): 25 s on 16 vCPUs (AMD EPYC)."]}}